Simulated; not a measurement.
{"formula": "CaAl4O7", "space_group": "C2/c", "property": "relaxed structure and ground state", "method": {"name": "r²SCAN0", "program": "dft", "in_general": "The crystal is relaxed with density functional theory in a plane-wave PAW code, using r²SCAN0, a hybrid of r²SCAN with a quarter of exact exchange, with spin. DFT starts from a learned potential's guess (PET-MAD or PET-OMat) where that lies near the starting structure, and from the starting structure too where the guess goes far. A few collinear magnetic orders are tried wherever a moment survives, and the relaxation keeps the starting symmetry unless such an order lowers it. All this is at 0 K, for perfectly ordered crystals, without zero-point energy, spin–orbit coupling, a Hubbard U or long-range dispersion forces. Here r²SCAN relaxes each crystal first and searches its magnetic orders. r²SCAN0 then relaxes it again on a coarser k-mesh, and its energy is corrected to the usual mesh by the change that r²SCAN shows between the two. In HSE06, where we tested it, that leaves an error of about 2 meV per atom in an insulator, and up to 20 in a metal. Where both functionals give a crystal no moments and a gap of over 0.15 eV, and r²SCAN shows that the coarser mesh displaces its structure, that is corrected in the same way."}, "values": {"volume_Å3_per_atom": 12.24, "density_g_per_cm3": 2.94, "formation_energy_eV_per_atom": -3.38, "band_gap_eV": 7.02, "least_direct_gap_eV": 7.02, "magnetic_order": "none"}, "structure": {"cell": {"a": 12.802, "b": 8.835, "c": 5.422, "beta": 106.66}, "sites": [["Ca", "4e", 0, 0.1923, 0.25], ["Al", "8f", 0.1202, 0.4408, 0.7438], ["Al", "8f", 0.1635, 0.0863, 0.803], ["O", "4e", 0, 0.4682, 0.25], ["O", "8f", 0.1154, 0.052, 0.0667], ["O", "8f", 0.1187, 0.2553, 0.6497], ["O", "8f", 0.1928, 0.4439, 0.0807]], "relaxed_in": "r²SCAN0", "starting_structure": "a measured one from the Crystallography Open Database", "before_relaxation": {"space_group": "C2/c", "cell": {"a": 12.886, "b": 8.883, "c": 5.442, "beta": 106.9}, "sites": [["Ca", "4e", 0, 0.1894, 0.25], ["Al", "8f", 0.1212, 0.4414, 0.7419], ["Al", "8f", 0.163, 0.0854, 0.8076], ["O", "4e", 0, 0.4714, 0.25], ["O", "8f", 0.1155, 0.0514, 0.0653], ["O", "8f", 0.1183, 0.2535, 0.6483], ["O", "8f", 0.1952, 0.443, 0.0829]]}}, "measured": ["Measured at 295 K: a = 12.886 Å, b = 8.883 Å, c = 5.442 Å and β = 106.90° (Personal communication to COD, 2012; COD 3500014). The relaxed volume is 1.4% smaller. In the measured cell, the relaxed fractional coordinates put every atom within 0.04 Å of its measured place."], "notes_on_the_results": {"notes": ["Relaxed CaAl₄O₇: space group C2/c, 24 atoms in the primitive cell, 12.24 Å³ per atom, 2.94 g/cm³", "Neighbours: Ca has 7 O (5 at 2.33 to 2.44 and 2 at 2.89 Å). Al1 and Al2 have 4 O at 1.72 to 1.80 Å [AlO₄ tetrahedron, angles 100 to 121°]. O1 and O3 have 2 Al at 1.72 to 1.75 Å (125 to 135° apart) and 1 Ca at 2.33 to 2.44 Å. O2 has 2 Al at 1.74 and 1.75 Å (126° apart) and 2 Ca at 2.36 and 2.89 Å. O4 has 3 Al (2 at 1.78 and 1 at 1.80 Å). The shortest Al–Al distance is 2.91 Å and Ca–Al 3.19 Å.", "Formation energy: −3.380 eV per atom, from fcc Ca (space group Fm-3m), fcc Al (space group Fm-3m) and O₂ molecules.", "Magnetism: no moments.", "r²SCAN had relaxed the crystal to 12.42 Å³ per atom.", "Band gap (r²SCAN0): 7.02 eV, direct, at Γ. On this structure r²SCAN's gap is 4.86 eV, and direct."]}, "run_times": {"this_calculation": ["r²SCAN single point, 2 runs (24 atoms): 5 s (12 k-points) and 15 s (36 k-points, spin-polarised) on 4 vCPUs (AMD EPYC).", "r²SCAN single point, 2 runs (24 atoms, 135 k-points): 5 to 9 s each on 16 vCPUs (AMD EPYC).", "r²SCAN relaxation (24 atoms, 36 k-points, 6 steps): 7 s on 16 vCPUs (AMD EPYC).", "r²SCAN0 relaxation (24 atoms, 12 k-points, 6 steps): 25 s on 16 vCPUs (AMD EPYC).", "r²SCAN single point with band energies (24 atoms, 36 k-points, bands at 78 k-points): 7 s on 16 vCPUs (AMD EPYC).", "r²SCAN single point with band energies (24 atoms, 36 k-points, bands at 5 k-points): 7 s on 4 vCPUs (AMD EPYC).", "r²SCAN0 single point (24 atoms, 30 k-points): 13 s on 16 vCPUs (AMD EPYC).", "Together these used 19 vCPU-minutes."]}}